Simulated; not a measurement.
{"formula": "CdCON2H4Cl2", "space_group": "P-1", "property": "Seebeck coefficient against doping and temperature", "of": {"carriers": "holes"}, "method": {"name": "Boltzmann equation at a constant relaxation time, on HSE06's bands with spin–orbit coupling, as our own script fitted them to its levels and r²SCAN's", "program": "The DFT code and BoltzTraP2 26.3.1", "known_error": "In our only tests with gaps over 1 eV in r²SCAN, on three oxides and TiCoSb, whose gaps reach 2.2 eV, it fell short of all 14 measured coefficients, typically by a third. Our checks add no k-points between the lines that a note describes, so a value can occasionally be off by several times what they show, above all where many bands cross near an edge, as in a supercell."}, "notes": ["Each mass is that of one parabolic band with as many holes and the same conductivity or Seebeck coefficient.", "The values without an axis are for grains of all orientations side by side. In so low a symmetry the axes are the conductivity's principal ones, which are found anew at each doping and temperature.", "While one sign of carrier conducts, the coefficient depends on how the relaxation time changes with energy, and not on its length. The second set of values has scattering in proportion to the density of states, which in doped crystals missed measurements by more, nearly always falling short, and sometimes had the wrong sign.", "Doping only moves the Fermi level in the static crystal's bands, which is crude at 10²¹ per cm³. Phonon drag and polarons are left out, and whether the crystal can be so doped or so heated isn't calculated.", "The remaining notes are on the crystal's structure and ground state.", "The gap in r²SCAN+rVV10 is typically 20 to 30% too narrow, by our tests."], "caution": "Some of these results are doubtful; see the notes after them.", "values": {"net_doping_per_cm3": [1e+18, 1e+19, 1e+20, 1e+21], "seebeck_coefficient_microvolt_per_K": {"300 K": [769, 570, 372, 178], "600 K": [816, 618, 419, 220], "900 K": [849, 651, 452, 254]}, "seebeck_coefficient_with_scattering_by_density_of_states_microvolt_per_K": {"300 K": [715, 517, 320, 140], "600 K": [829, 631, 434, 245], "900 K": [916, 718, 520, 329]}, "seebeck_coefficient_by_axis_microvolt_per_K": {"best conducting": {"300 K": [755, 557, 359, 165], "600 K": [801, 602, 404, 203], "900 K": [823, 624, 426, 225]}, "second": {"300 K": [799, 600, 402, 204], "600 K": [838, 639, 441, 241], "900 K": [881, 682, 484, 288]}, "third": {"300 K": [773, 575, 377, 183], "600 K": [828, 630, 431, 233], "900 K": [864, 665, 466, 267]}}, "conductivity_over_relaxation_time_1e18_per_ohm_m_s": {"300 K": [0.0023, 0.023, 0.23, 2.0], "600 K": [0.0014, 0.014, 0.14, 1.3], "900 K": [0.001, 0.011, 0.1, 0.99]}, "conductivity_over_relaxation_time_by_axis_1e18_per_ohm_m_s": {"best conducting": {"300 K": [0.0041, 0.041, 0.4, 3.4], "600 K": [0.0022, 0.022, 0.22, 2.0], "900 K": [0.0015, 0.015, 0.15, 1.4]}, "second": {"300 K": [0.0016, 0.016, 0.16, 1.6], "600 K": [0.0012, 0.012, 0.12, 1.1], "900 K": [0.001, 0.01, 0.1, 1.0]}, "third": {"300 K": [0.0011, 0.011, 0.11, 0.98], "600 K": [0.00072, 0.0071, 0.071, 0.67], "900 K": [0.00059, 0.0059, 0.058, 0.56]}}, "fermi_level_below_the_valence_band_top_eV": {"300 K": [-0.18, -0.12, -0.06, 0.01], "600 K": [-0.41, -0.29, -0.17, -0.05], "900 K": [-0.65, -0.47, -0.29, -0.11]}, "conductivity_mass_in_electron_masses": {"300 K": [12, 12, 12, 14], "600 K": [21, 21, 21, 22], "900 K": [27, 27, 27, 28]}, "seebeck_mass_in_electron_masses": {"300 K": [8.4, 8.4, 8.4, 7.9], "600 K": [6.1, 6.1, 6.1, 5.7], "900 K": [5.2, 5.2, 5.2, 5.0]}, "highest_power_factor_over_relaxation_time_1e10_W_per_m_K2_s": {"300 K": 6.3, "600 K": 6.1, "900 K": 6.4}, "doping_at_that_power_factor_per_cm3": {"300 K": 9e+20, "600 K": 1e+21, "900 K": 1e+21}, "seebeck_coefficient_at_that_power_factor_microvolt_per_K": {"300 K": 191, "600 K": 220, "900 K": 254}, "gap_of_these_bands_eV": 5.26}, "structure": {"cell": {"a": 3.739, "b": 8.072, "c": 9.648, "alpha": 76.63, "beta": 85.81, "gamma": 83.45}, "sites": [["Cd", "2i", 0.2633, 0.3823, 0.1828], ["C", "2i", 0.3221, 0.9713, 0.3135], ["O", "2i", 0.2145, 0.1228, 0.3245], ["N", "2i", 0.2288, 0.8386, 0.4151], ["N", "2i", 0.4802, 0.0613, 0.8011], ["H", "2i", 0.0828, 0.8579, 0.5041], ["H", "2i", 0.3343, 0.7182, 0.4134], ["H", "2i", 0.3727, 0.182, 0.801], ["H", "2i", 0.3698, 0.964, 0.8697], ["Cl", "2i", 0.19, 0.695, 0.9894], ["Cl", "2i", 0.2933, 0.5015, 0.6816]], "relaxed_in": "r²SCAN+rVV10", "starting_structure": "a measured one from the Crystallography Open Database"}, "ground_state": {"method": "r²SCAN+rVV10", "program": "dft", "energy_above_hull_meV_per_atom": 11, "magnetic_order": "none"}, "notes_on_the_results": {"notes": ["The holes are so heavy that they may hop rather than move in bands, which the calculation assumes.", "The bands are r²SCAN's, corrected by a fit to HSE06's own levels at 41 k-points. Near the edges the fit misses a point that is left out of it by about 6 meV, on average.", "The bands have a gap of 5.26 eV, against a gap of 4.34 eV in r²SCAN with spin–orbit coupling.", "Within 0.3 eV of their top, the valence bands have maxima at the zone-boundary point k = (0.5, 0, 0) (one valley), at the zone-boundary point k = (0.5, 0.5, 0) (one valley, 0.07 eV lower) and at the zone-boundary point k = (0, 0.5, 0.5) (one valley, 0.27 eV lower). Here k is in the reciprocal axes of the conventional cell. Valleys with a barrier of under 15 meV between them count as one. Where two bands cross, the interpolation can make the crossing look like a valley.", "The sums count the calculated bands' states within 1.2 eV of the band edges, with BoltzTraP2's limit on the Fermi function's argument (fd._FD_XMAX) set to 60. For the second set, our script finds the mean squared velocity at each energy in bins of 0.005 meV, on up to eight randomly shifted k-meshes.", "BoltzTraP2 interpolated the bands from 1,220 k-points that symmetry leaves distinct, and misses further points near the edges by about 1 meV. The crystal's lattice planes lie up to 9.4 Å apart, so each k-point near a band edge was put on a line of 16 across the zone, at right angles to those planes. As a check, the sums were repeated with lines of half as many, and with a Fourier series that is smoother from one line to the next, each time with other random shifts. That changes the given tables of Seebeck coefficients and conductivities by 2% or less, with a coefficient's size taken as at least 86 μV/K and at most 500.", "The highest power factor is sought among the dopings of 10¹⁷ to 10²¹ per cm³ that give the coefficient the carriers' own sign, and leave the Fermi level within 0.5 eV of the gap. At 600 and 900 K it is still rising at one of those limits."]}, "run_times": {"this_property": ["r²SCAN single point (22 atoms, 36 k-points): 17 s on 4 vCPUs (AMD EPYC).", "r²SCAN single point (22 atoms, 144 k-points): 12 s on 16 vCPUs (AMD EPYC).", "r²SCAN single point with band energies, 2 runs (22 atoms, 36 k-points): 7 s (bands at 29 k-points) and 14 s (bands at 131 k-points) on 16 vCPUs (AMD EPYC).", "r²SCAN+SOC single point with band energies, 5 runs (22 atoms, 36 k-points): from 11 s (bands at 27 k-points) to 44 s (bands at 102 k-points) on 16 vCPUs, summing to 2.1 min.", "Gaussian-process model of a hybrid's correction to the bands, 3 runs: 1 to 2 s each on 4 vCPUs (AMD EPYC), summing to 4 s.", "HSE06+SOC single point with band energies, 2 runs (22 atoms, 20 k-points, light settings): 2.9 min (bands at 12 k-points) and 4.2 min (bands at 18 k-points) on 16 vCPUs (Intel Xeon).", "r²SCAN+SOC single point with band energies, 8 runs (22 atoms, 36 k-points): from 38 s (bands at 127 k-points) to 2.3 min (bands at 126 k-points) on 16 vCPUs (Intel Xeon), summing to 14 min.", "BoltzTraP2, band interpolation and Boltzmann transport, 3 runs (22 atoms, 13 bands): from 37 s (612 irreducible k-points) to 45 s (1,220 irreducible k-points) on 4 vCPUs (AMD EPYC), summing to 2.1 min.", "BoltzTraP2, band interpolation and search for valleys (22 atoms, 13 bands, 216 irreducible k-points): 5 s on 4 vCPUs (AMD EPYC).", "Together these used 6.5 vCPU-hours."]}}